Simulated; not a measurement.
{"formula": "PtAlTaO6", "space_group": "P4_2nm", "property": "Seebeck coefficient against doping and temperature", "of": {"carriers": "electrons"}, "method": {"name": "Boltzmann equation at a constant relaxation time, on HSE06's bands with spin–orbit coupling, as our own script fitted them to its levels and r²SCAN's", "program": "The DFT code and BoltzTraP2 26.3.1", "known_error": "In our only tests with gaps over 1 eV in r²SCAN, on three oxides and TiCoSb, whose gaps reach 2.2 eV, it fell short of all 14 measured coefficients, typically by a third. Our checks add no k-points between the lines that a note describes, so a value can occasionally be off by several times what they show, above all where many bands cross near an edge, as in a supercell."}, "notes": ["Each mass is that of one parabolic band with as many electrons and the same conductivity or Seebeck coefficient.", "The values without an axis are for grains of all orientations side by side.", "While one sign of carrier conducts, the coefficient depends on how the relaxation time changes with energy, and not on its length. The second set of values has scattering in proportion to the density of states, which in doped crystals missed measurements by more, nearly always falling short, and sometimes had the wrong sign.", "Doping only moves the Fermi level in the static crystal's bands, which is crude at 10²¹ per cm³. Phonon drag and polarons are left out, and whether the crystal can be so doped or so heated isn't calculated.", "The remaining notes are on the crystal's structure and ground state.", "In our tests on compounds of Rh, Ir, Pd, Pt or Au with oxygen or a halogen, the gap in r²SCAN was typically 30 to 50% narrower than HSE06's, which may itself be too wide."], "structure": {"cell": {"a": 4.58, "c": 9.005}, "sites": [["Pt", "2a", 0, 0, 0], ["Al", "2a", 0, 0, 0.334], ["Ta", "2a", 0, 0, 0.6698], ["O", "4c", 0.1902, 0.1902, 0.4968], ["O", "4c", 0.1906, 0.1906, 0.1745], ["O", "4c", 0.2064, 0.2064, 0.8287]], "relaxed_in": "r²SCAN", "starting_structure": "a calculated one from the Alexandria database"}, "values": {"net_doping_per_cm3": [1e+18, 1e+19, 1e+20, 1e+21], "seebeck_coefficient_microvolt_per_K": {"300 K": [-430, -238, -87, -77], "600 K": [-546, -351, -186, -123], "900 K": [-650, -454, -275, -153]}, "seebeck_coefficient_with_scattering_by_density_of_states_microvolt_per_K": {"300 K": [-379, -189, -43, 16], "600 K": [-466, -270, -91, -12], "900 K": [-532, -335, -149, -48]}, "seebeck_coefficient_by_axis_microvolt_per_K": {"a": {"300 K": [-429, -237, -86, -87], "600 K": [-548, -353, -190, -135], "900 K": [-660, -464, -286, -163]}, "c": {"300 K": [-434, -242, -91, -35], "600 K": [-540, -345, -170, -61], "900 K": [-614, -417, -231, -88]}}, "conductivity_over_relaxation_time_1e18_per_ohm_m_s": {"300 K": [0.045, 0.44, 4.0, 27], "600 K": [0.039, 0.39, 3.6, 26], "900 K": [0.033, 0.33, 3.1, 25]}, "conductivity_over_relaxation_time_by_axis_1e18_per_ohm_m_s": {"a": {"300 K": [0.053, 0.52, 4.6, 33], "600 K": [0.046, 0.45, 4.2, 33], "900 K": [0.04, 0.39, 3.8, 33]}, "c": {"300 K": [0.029, 0.29, 2.7, 15], "600 K": [0.026, 0.26, 2.4, 13], "900 K": [0.02, 0.2, 1.8, 10]}}, "fermi_level_above_the_conduction_band_bottom_eV": {"300 K": [-0.06, 0.0, 0.11, 0.32], "600 K": [-0.19, -0.07, 0.08, 0.29], "900 K": [-0.36, -0.18, 0.02, 0.26]}, "conductivity_mass_in_electron_masses": {"300 K": [0.63, 0.64, 0.71, 1.1], "600 K": [0.72, 0.73, 0.79, 1.1], "900 K": [0.85, 0.86, 0.91, 1.1]}, "seebeck_mass_in_electron_masses": {"300 K": [0.61, 0.61, 0.66, 2.7], "600 K": [0.75, 0.77, 0.91, 2.3], "900 K": [1.1, 1.1, 1.3, 2.1]}, "highest_power_factor_over_relaxation_time_1e10_W_per_m_K2_s": {"300 K": 16, "600 K": 40, "900 K": 59}, "doping_at_that_power_factor_per_cm3": {"300 K": 1e+21, "600 K": 1e+21, "900 K": 1e+21}, "seebeck_coefficient_at_that_power_factor_microvolt_per_K": {"300 K": -77, "600 K": -123, "900 K": -153}, "with_a_coefficient_of_at_least_100_microvolt_per_K": {"highest_power_factor_over_relaxation_time_1e10_W_per_m_K2_s": {"300 K": 3.2}, "doping_at_that_power_factor_per_cm3": {"300 K": 4e+19}, "seebeck_coefficient_at_that_power_factor_microvolt_per_K": {"300 K": -135}}, "gap_of_these_bands_eV": 2.83}, "ground_state": {"method": "r²SCAN", "program": "dft", "energy_above_hull_meV_per_atom": 28, "magnetic_order": "none"}, "notes_on_the_results": {"notes": ["The bands are r²SCAN's, corrected by a fit to HSE06's own levels at 36 k-points. Near the edges the fit misses a point that is left out of it by about 3 meV, on average.", "The bands have a gap of 2.83 eV, against a gap of 1.54 eV in r²SCAN with spin–orbit coupling.", "Within 0.3 eV of their bottom, the conduction bands have minima at Γ (one valley) and at A (one valley, 0.22 eV higher). Valleys with a barrier of under 15 meV between them count as one. Where two bands cross, the interpolation can make the crossing look like a valley.", "The sums count the calculated bands' states within 1.2 eV of the band edges, with BoltzTraP2's limit on the Fermi function's argument (fd._FD_XMAX) set to 60. For the second set, our script finds the mean squared velocity at each energy in bins of 0.005 meV, on up to eight randomly shifted k-meshes.", "BoltzTraP2 interpolated the bands from 290 k-points that symmetry leaves distinct, and misses further points near the edges by about 4 meV. The crystal's lattice planes lie up to 9.0 Å apart, so each k-point near a band edge was put on a line of 12 across the zone, at right angles to those planes. As a check, the sums were repeated with lines of half as many, and with a Fourier series that is smoother from one line to the next, each time with other random shifts. That changes the given tables of Seebeck coefficients and conductivities by 3% or less, with a coefficient's size taken as at least 86 μV/K and at most 500.", "The highest power factor is sought among the dopings of 10¹⁷ to 10²¹ per cm³ that give the coefficient the carriers' own sign, and leave the Fermi level within 0.5 eV of the gap. At 300, 600 and 900 K it is still rising at one of those limits. At 300 K its coefficient is under 100 μV/K in size, so the carriers' own conduction of heat would leave a poor thermoelectric."]}, "run_times": {"this_property": ["r²SCAN+SOC single point with band energies, 5 runs (18 atoms, 75 k-points): from 23 s (bands at 6 k-points) to 45 s (bands at 57 k-points) on 16 vCPUs (Intel Xeon), summing to 2.8 min.", "Gaussian-process model of a hybrid's correction to the bands, 3 runs: 1 to 2 s each on 4 vCPUs (AMD EPYC), summing to 5 s.", "HSE06+SOC single point with band energies, 2 runs (18 atoms, 18 k-points, light settings): 2.1 min (bands at 18 k-points) and 4.0 min (bands at 12 k-points) on 16 vCPUs.", "r²SCAN+SOC single point with band energies, 2 runs (18 atoms, 75 k-points): 86 s (bands at 85 k-points) and 1.7 min (bands at 86 k-points) on 16 vCPUs (Intel Xeon).", "BoltzTraP2, band interpolation and Boltzmann transport, 3 runs (18 atoms, 22 bands): from 18 s to 24 s (both of those: 290 irreducible k-points) on 4 vCPUs (AMD EPYC), summing to 61 s.", "BoltzTraP2, band interpolation and search for valleys (18 atoms, 22 bands, 125 irreducible k-points): 3 s on 4 vCPUs (AMD EPYC).", "Together these used 3.2 vCPU-hours."]}}